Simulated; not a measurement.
{"formula": "K2Fe(SO4)2·2H2O", "space_group": "P-1", "property": "infrared spectrum", "method": {"name": "r²SCAN+U (U = 2.5 eV on Fe), from the harmonic vibrations at Γ and the Born charges, with those charges from Berry phases, and with the electronic permittivity in HSE06", "program": "dft", "known_error": "In our tests of r²SCAN on 200 measured infrared and Raman lines of 41 crystals, half of the frequencies were within 1.6% and nine in ten within 7%, soft ones worst, but no intensity was compared with a measurement; none of those tests was on a magnet."}, "notes": ["In our tests HSE06's electronic permittivity was 5% below the measured one in MnO, and 7 to 25% below PBEsol+U's in four oxides.", "By symmetry, the optical modes are 57Ag, seen in Raman spectra alone; and 54Au, seen in infrared spectra alone.", "Only a few kinds of bond are examined in naming a mode's motion, so it may also stretch others.", "The lines are at their harmonic, transverse frequencies. Stability away from Γ wasn't calculated. Intensities are areas, averaged over directions and for a mole of the formula as it's written. A relative one has the largest as 100, and is null where symmetry forbids the line. Only the main shares of the kinetic energy are given.", "Harmonic stretches of bonds to H lie several per cent above the real ones.", "The remaining notes are on the crystal's structure and ground state.", "In our tests on oxides, the gap in r²SCAN with a U missed measured ones by 0.5 eV on average, and was about as often too wide as too narrow.", "r²SCAN+U can choose the wrong magnetic order, or give one to a crystal that really has none."], "caution": "Some of these results are doubtful; see the notes after them.", "values": {"infrared_active_lines": 54, "strongest_line_cm-1": 1042, "its_intensity_km_per_mol": 1506, "total_intensity_km_per_mol": 12889, "highest_polar_longitudinal_frequency_cm-1": 3628, "lines": [{"frequency_cm-1": 66, "symmetry": "Ag", "relative_intensity": null, "raman_active": true, "kinetic_energy": "O 48%, K 41%"}, {"frequency_cm-1": 67, "symmetry": "Au", "relative_intensity": 0, "raman_active": false, "kinetic_energy": "O 42%, K 37%, S 21%", "motion": "shifts SO₄ groups"}, {"frequency_cm-1": 71, "symmetry": "Ag", "relative_intensity": null, "raman_active": true, "kinetic_energy": "O 46%, K 31%"}, {"frequency_cm-1": 74, "symmetry": "Ag", "relative_intensity": null, "raman_active": true, "kinetic_energy": "O 43%, K 35%, S 15%"}, {"frequency_cm-1": 88, "symmetry": "Ag", "relative_intensity": null, "raman_active": true, "kinetic_energy": "K 45%, O 36%"}, {"frequency_cm-1": 95, "symmetry": "Ag", "relative_intensity": null, "raman_active": true, "kinetic_energy": "O 65%, S 16%, K 16%"}, {"frequency_cm-1": 96, "symmetry": "Au", "relative_intensity": 0, "raman_active": false, "kinetic_energy": "O 53%, K 30%"}, {"frequency_cm-1": 98, "symmetry": "Au", "relative_intensity": 2, "raman_active": false, "kinetic_energy": "K 65%, O 25%"}, {"frequency_cm-1": 106, "symmetry": "Ag", "relative_intensity": null, "raman_active": true, "kinetic_energy": "O 43%, Fe 27%, K 21%"}, {"frequency_cm-1": 107, "symmetry": "Ag", "relative_intensity": null, "raman_active": true, "kinetic_energy": "O 42%, K 30%, Fe 15%"}, {"frequency_cm-1": 109, "symmetry": "Au", "relative_intensity": 2, "raman_active": false, "kinetic_energy": "K 48%, O 38%"}, {"frequency_cm-1": 113, "symmetry": "Ag", "relative_intensity": null, "raman_active": true, "kinetic_energy": "K 47%, O 35%"}, {"frequency_cm-1": 120, "symmetry": "Au", "relative_intensity": 1, "raman_active": false, "kinetic_energy": "O 47%, K 43%"}, {"frequency_cm-1": 120, "symmetry": "Ag", "relative_intensity": null, "raman_active": true, "kinetic_energy": "O 61%, K 21%"}, {"frequency_cm-1": 123, "symmetry": "Au", "relative_intensity": 0, "raman_active": false, "kinetic_energy": "K 44%, O 39%"}, {"frequency_cm-1": 126, "symmetry": "Ag", "relative_intensity": null, "raman_active": true, "kinetic_energy": "O 46%, K 27%"}, {"frequency_cm-1": 128, "symmetry": "Ag", "relative_intensity": null, "raman_active": true, "kinetic_energy": "K 52%, O 31%"}, {"frequency_cm-1": 130, "symmetry": "Au", "relative_intensity": 0, "raman_active": false, "kinetic_energy": "K 45%, O 26%, Fe 25%"}, {"frequency_cm-1": 135, "symmetry": "Au", "relative_intensity": 3, "raman_active": false, "kinetic_energy": "O 47%, K 40%"}, {"frequency_cm-1": 140, "symmetry": "Ag", "relative_intensity": null, "raman_active": true, "kinetic_energy": "O 46%, K 38%"}, {"frequency_cm-1": 143, "symmetry": "Au", "relative_intensity": 1, "raman_active": false, "kinetic_energy": "O 57%, K 26%"}, {"frequency_cm-1": 148, "symmetry": "Ag", "relative_intensity": null, "raman_active": true, "kinetic_energy": "K 58%, O 36%"}, {"frequency_cm-1": 157, "symmetry": "Au", "relative_intensity": 3, "raman_active": false, "kinetic_energy": "O 56%, K 33%"}, {"frequency_cm-1": 158, "symmetry": "Ag", "relative_intensity": null, "raman_active": true, "kinetic_energy": "O 57%, K 29%"}, {"frequency_cm-1": 158, "symmetry": "Au", "relative_intensity": 3, "raman_active": false, "kinetic_energy": "O 55%, K 28%"}, {"frequency_cm-1": 162, "symmetry": "Ag", "relative_intensity": null, "raman_active": true, "kinetic_energy": "O 48%, Fe 32%, K 16%"}, {"frequency_cm-1": 165, "symmetry": "Au", "relative_intensity": 0, "raman_active": false, "kinetic_energy": "O 77%", "motion": "turns SO₄ groups"}, {"frequency_cm-1": 168, "symmetry": "Au", "relative_intensity": 4, "raman_active": false, "kinetic_energy": "O 53%, K 24%, Fe 16%"}, {"frequency_cm-1": 168, "symmetry": "Ag", "relative_intensity": null, "raman_active": true, "kinetic_energy": "O 65%, K 27%", "motion": "turns SO₄ groups"}, {"frequency_cm-1": 173, "symmetry": "Au", "relative_intensity": 7, "raman_active": false, "kinetic_energy": "O 63%, K 21%"}, {"frequency_cm-1": 174, "symmetry": "Ag", "relative_intensity": null, "raman_active": true, "kinetic_energy": "O 61%, K 24%"}, {"frequency_cm-1": 184, "symmetry": "Ag", "relative_intensity": null, "raman_active": true, "kinetic_energy": "O 70%"}, {"frequency_cm-1": 185, "symmetry": "Au", "relative_intensity": 10, "raman_active": false, "kinetic_energy": "O 74%"}, {"frequency_cm-1": 187, "symmetry": "Au", "relative_intensity": 3, "raman_active": false, "kinetic_energy": "O 71%, S 15%"}, {"frequency_cm-1": 189, "symmetry": "Ag", "relative_intensity": null, "raman_active": true, "kinetic_energy": "O 73%"}, {"frequency_cm-1": 201, "symmetry": "Au", "relative_intensity": 4, "raman_active": false, "kinetic_energy": "O 78%", "motion": "shifts H₂O groups"}, {"frequency_cm-1": 205, "symmetry": "Ag", "relative_intensity": null, "raman_active": true, "kinetic_energy": "O 80%"}, {"frequency_cm-1": 208, "symmetry": "Ag", "relative_intensity": null, "raman_active": true, "kinetic_energy": "O 72%"}, {"frequency_cm-1": 211, "symmetry": "Au", "relative_intensity": 4, "raman_active": false, "kinetic_energy": "O 58%, Fe 32%"}, {"frequency_cm-1": 217, "symmetry": "Au", "relative_intensity": 10, "raman_active": false, "kinetic_energy": "O 76%"}, {"frequency_cm-1": 220, "symmetry": "Ag", "relative_intensity": null, "raman_active": true, "kinetic_energy": "O 62%, Fe 20%"}, {"frequency_cm-1": 235, "symmetry": "Ag", "relative_intensity": null, "raman_active": true, "kinetic_energy": "O 83%", "motion": "shifts H₂O groups"}, {"frequency_cm-1": 240, "symmetry": "Au", "relative_intensity": 2, "raman_active": false, "kinetic_energy": "O 80%"}, {"frequency_cm-1": 243, "symmetry": "Au", "relative_intensity": 9, "raman_active": false, "kinetic_energy": "O 53%, Fe 42%"}, {"frequency_cm-1": 243, "symmetry": "Ag", "relative_intensity": null, "raman_active": true, "kinetic_energy": "O 60%, Fe 36%"}, {"frequency_cm-1": 264, "symmetry": "Au", "relative_intensity": 8, "raman_active": false, "kinetic_energy": "O 75%, H 16%", "motion": "shifts H₂O groups"}, {"frequency_cm-1": 270, "symmetry": "Ag", "relative_intensity": null, "raman_active": true, "kinetic_energy": "O 69%", "motion": "shifts H₂O groups"}, {"frequency_cm-1": 325, "symmetry": "Au", "relative_intensity": 2, "raman_active": false, "kinetic_energy": "O 88%", "motion": "shifts H₂O groups"}, {"frequency_cm-1": 326, "symmetry": "Ag", "relative_intensity": null, "raman_active": true, "kinetic_energy": "O 86%", "motion": "shifts H₂O groups"}, {"frequency_cm-1": 361, "symmetry": "Au", "relative_intensity": 5, "raman_active": false, "kinetic_energy": "O 68%, Fe 24%", "motion": "shifts H₂O groups"}, {"frequency_cm-1": 364, "symmetry": "Ag", "relative_intensity": null, "raman_active": true, "kinetic_energy": "O 69%, Fe 23%", "motion": "shifts H₂O groups"}, {"frequency_cm-1": 432, "symmetry": "Ag", "relative_intensity": null, "raman_active": true, "kinetic_energy": "O 98%", "motion": "bends SO₄ groups"}, {"frequency_cm-1": 433, "symmetry": "Au", "relative_intensity": 1, "raman_active": false, "kinetic_energy": "O 92%", "motion": "bends SO₄ groups"}, {"frequency_cm-1": 436, "symmetry": "Ag", "relative_intensity": null, "raman_active": true, "kinetic_energy": "O 99%", "motion": "bends SO₄ groups"}, {"frequency_cm-1": 443, "symmetry": "Au", "relative_intensity": 1, "raman_active": false, "kinetic_energy": "O 97%", "motion": "bends SO₄ groups"}, {"frequency_cm-1": 453, "symmetry": "Ag", "relative_intensity": null, "raman_active": true, "kinetic_energy": "O 65%, H 33%", "motion": "bends SO₄ groups"}, {"frequency_cm-1": 466, "symmetry": "Au", "relative_intensity": 13, "raman_active": false, "kinetic_energy": "O 72%, H 26%", "motion": "bends SO₄ groups"}, {"frequency_cm-1": 472, "symmetry": "Ag", "relative_intensity": null, "raman_active": true, "kinetic_energy": "O 97%", "motion": "bends SO₄ groups"}, {"frequency_cm-1": 482, "symmetry": "Ag", "relative_intensity": null, "raman_active": true, "kinetic_energy": "O 53%, H 45%"}, {"frequency_cm-1": 484, "symmetry": "Au", "relative_intensity": 1, "raman_active": false, "kinetic_energy": "O 96%", "motion": "bends SO₄ groups"}, {"frequency_cm-1": 491, "symmetry": "Au", "relative_intensity": 5, "raman_active": false, "kinetic_energy": "O 52%, H 47%"}, {"frequency_cm-1": 569, "symmetry": "Au", "relative_intensity": 27, "raman_active": false, "kinetic_energy": "H 66%, O 26%", "motion": "turns H₂O groups"}, {"frequency_cm-1": 587, "symmetry": "Ag", "relative_intensity": null, "raman_active": true, "kinetic_energy": "H 67%, O 24%", "motion": "turns H₂O groups"}, {"frequency_cm-1": 590, "symmetry": "Au", "relative_intensity": 4, "raman_active": false, "kinetic_energy": "O 76%, S 23%", "motion": "bends SO₄ groups"}, {"frequency_cm-1": 592, "symmetry": "Au", "relative_intensity": 6, "raman_active": false, "kinetic_energy": "O 74%, S 24%", "motion": "bends SO₄ groups"}, {"frequency_cm-1": 605, "symmetry": "Ag", "relative_intensity": null, "raman_active": true, "kinetic_energy": "O 75%, S 20%", "motion": "bends SO₄ groups"}, {"frequency_cm-1": 606, "symmetry": "Ag", "relative_intensity": null, "raman_active": true, "kinetic_energy": "O 76%, S 20%", "motion": "bends SO₄ groups"}, {"frequency_cm-1": 608, "symmetry": "Au", "relative_intensity": 10, "raman_active": false, "kinetic_energy": "O 67%, S 18%", "motion": "bends SO₄ groups"}, {"frequency_cm-1": 608, "symmetry": "Ag", "relative_intensity": null, "raman_active": true, "kinetic_energy": "O 71%, S 20%", "motion": "bends SO₄ groups"}, {"frequency_cm-1": 611, "symmetry": "Au", "relative_intensity": 6, "raman_active": false, "kinetic_energy": "O 71%, S 21%", "motion": "bends SO₄ groups"}, {"frequency_cm-1": 612, "symmetry": "Ag", "relative_intensity": null, "raman_active": true, "kinetic_energy": "O 67%, S 18%", "motion": "bends SO₄ groups"}, {"frequency_cm-1": 623, "symmetry": "Au", "relative_intensity": 0, "raman_active": false, "kinetic_energy": "O 78%, S 20%", "motion": "bends SO₄ groups"}, {"frequency_cm-1": 625, "symmetry": "Ag", "relative_intensity": null, "raman_active": true, "kinetic_energy": "O 77%, S 20%", "motion": "bends SO₄ groups"}, {"frequency_cm-1": 627, "symmetry": "Au", "relative_intensity": 12, "raman_active": false, "kinetic_energy": "O 69%, S 19%", "motion": "bends SO₄ groups"}, {"frequency_cm-1": 628, "symmetry": "Ag", "relative_intensity": null, "raman_active": true, "kinetic_energy": "O 74%, S 20%", "motion": "bends SO₄ groups"}, {"frequency_cm-1": 667, "symmetry": "Au", "relative_intensity": 21, "raman_active": false, "kinetic_energy": "H 78%, O 20%", "motion": "turns H₂O groups"}, {"frequency_cm-1": 670, "symmetry": "Ag", "relative_intensity": null, "raman_active": true, "kinetic_energy": "H 80%, O 18%", "motion": "turns H₂O groups"}, {"frequency_cm-1": 779, "symmetry": "Ag", "relative_intensity": null, "raman_active": true, "kinetic_energy": "H 97%", "motion": "turns H₂O groups"}, {"frequency_cm-1": 780, "symmetry": "Au", "relative_intensity": 5, "raman_active": false, "kinetic_energy": "H 97%", "motion": "turns H₂O groups"}, {"frequency_cm-1": 859, "symmetry": "Ag", "relative_intensity": null, "raman_active": true, "kinetic_energy": "H 93%", "motion": "turns H₂O groups"}, {"frequency_cm-1": 865, "symmetry": "Au", "relative_intensity": 11, "raman_active": false, "kinetic_energy": "H 94%", "motion": "turns H₂O groups"}, {"frequency_cm-1": 940, "symmetry": "Au", "relative_intensity": 19, "raman_active": false, "kinetic_energy": "H 87%", "motion": "turns H₂O groups"}, {"frequency_cm-1": 945, "symmetry": "Ag", "relative_intensity": null, "raman_active": true, "kinetic_energy": "H 90%", "motion": "turns H₂O groups"}, {"frequency_cm-1": 971, "symmetry": "Au", "relative_intensity": 9, "raman_active": false, "kinetic_energy": "O 93%", "motion": "stretches S–O"}, {"frequency_cm-1": 973, "symmetry": "Ag", "relative_intensity": null, "raman_active": true, "kinetic_energy": "O 94%", "motion": "stretches S–O"}, {"frequency_cm-1": 975, "symmetry": "Au", "relative_intensity": 6, "raman_active": false, "kinetic_energy": "O 96%", "motion": "stretches S–O symmetrically"}, {"frequency_cm-1": 978, "symmetry": "Ag", "relative_intensity": null, "raman_active": true, "kinetic_energy": "O 97%", "motion": "stretches S–O symmetrically"}, {"frequency_cm-1": 1025, "symmetry": "Ag", "relative_intensity": null, "raman_active": true, "kinetic_energy": "O 56%, S 41%", "motion": "stretches S–O antisymmetrically"}, {"frequency_cm-1": 1042, "symmetry": "Au", "relative_intensity": 100, "raman_active": false, "kinetic_energy": "O 55%, S 41%", "motion": "stretches S–O antisymmetrically"}, {"frequency_cm-1": 1058, "symmetry": "Ag", "relative_intensity": null, "raman_active": true, "kinetic_energy": "O 55%, S 43%", "motion": "stretches S–O antisymmetrically"}, {"frequency_cm-1": 1085, "symmetry": "Au", "relative_intensity": 13, "raman_active": false, "kinetic_energy": "O 58%, S 41%", "motion": "stretches S–O antisymmetrically"}, {"frequency_cm-1": 1095, "symmetry": "Au", "relative_intensity": 92, "raman_active": false, "kinetic_energy": "O 57%, S 42%", "motion": "stretches S–O antisymmetrically"}, {"frequency_cm-1": 1101, "symmetry": "Ag", "relative_intensity": null, "raman_active": true, "kinetic_energy": "O 56%, S 43%", "motion": "stretches S–O antisymmetrically"}, {"frequency_cm-1": 1126, "symmetry": "Ag", "relative_intensity": null, "raman_active": true, "kinetic_energy": "O 55%, S 44%", "motion": "stretches S–O antisymmetrically"}, {"frequency_cm-1": 1138, "symmetry": "Au", "relative_intensity": 4, "raman_active": false, "kinetic_energy": "O 53%, S 44%", "motion": "stretches S–O antisymmetrically"}, {"frequency_cm-1": 1151, "symmetry": "Ag", "relative_intensity": null, "raman_active": true, "kinetic_energy": "O 54%, S 44%", "motion": "stretches S–O antisymmetrically"}, {"frequency_cm-1": 1168, "symmetry": "Au", "relative_intensity": 46, "raman_active": false, "kinetic_energy": "O 55%, S 44%", "motion": "stretches S–O antisymmetrically"}, {"frequency_cm-1": 1174, "symmetry": "Ag", "relative_intensity": null, "raman_active": true, "kinetic_energy": "O 54%, S 44%", "motion": "stretches S–O antisymmetrically"}, {"frequency_cm-1": 1174, "symmetry": "Au", "relative_intensity": 51, "raman_active": false, "kinetic_energy": "O 54%, S 45%", "motion": "stretches S–O antisymmetrically"}, {"frequency_cm-1": 1586, "symmetry": "Ag", "relative_intensity": null, "raman_active": true, "kinetic_energy": "H 92%", "motion": "bends H₂O groups"}, {"frequency_cm-1": 1589, "symmetry": "Au", "relative_intensity": 12, "raman_active": false, "kinetic_energy": "H 93%", "motion": "bends H₂O groups"}, {"frequency_cm-1": 1624, "symmetry": "Au", "relative_intensity": 2, "raman_active": false, "kinetic_energy": "H 93%", "motion": "bends H₂O groups"}, {"frequency_cm-1": 1624, "symmetry": "Ag", "relative_intensity": null, "raman_active": true, "kinetic_energy": "H 93%", "motion": "bends H₂O groups"}, {"frequency_cm-1": 3313, "symmetry": "Au", "relative_intensity": 89, "raman_active": false, "kinetic_energy": "H 94%", "motion": "stretches O–H"}, {"frequency_cm-1": 3317, "symmetry": "Ag", "relative_intensity": null, "raman_active": true, "kinetic_energy": "H 94%", "motion": "stretches O–H"}, {"frequency_cm-1": 3470, "symmetry": "Au", "relative_intensity": 69, "raman_active": false, "kinetic_energy": "H 95%", "motion": "stretches O–H"}, {"frequency_cm-1": 3471, "symmetry": "Ag", "relative_intensity": null, "raman_active": true, "kinetic_energy": "H 95%", "motion": "stretches O–H"}, {"frequency_cm-1": 3598, "symmetry": "Ag", "relative_intensity": null, "raman_active": true, "kinetic_energy": "H 94%", "motion": "stretches O–H"}, {"frequency_cm-1": 3598, "symmetry": "Au", "relative_intensity": 33, "raman_active": false, "kinetic_energy": "H 94%", "motion": "stretches O–H"}, {"frequency_cm-1": 3605, "symmetry": "Au", "relative_intensity": 100, "raman_active": false, "kinetic_energy": "H 93%", "motion": "stretches O–H"}, {"frequency_cm-1": 3609, "symmetry": "Ag", "relative_intensity": null, "raman_active": true, "kinetic_energy": "H 93%", "motion": "stretches O–H"}]}, "structure": {"cell": {"a": 6.493, "b": 7.298, "c": 10.683, "alpha": 72.74, "beta": 73.56, "gamma": 69.41}, "sites": [["K", "2i", 0.2091, 0.2484, 0.1004], ["K", "2i", 0.2643, 0.7386, 0.4237], ["Fe", "2i", 0.2489, 0.0246, 0.7512], ["H", "2i", 0.1561, 0.4245, 0.712], ["H", "2i", 0.2748, 0.6498, 0.857], ["H", "2i", 0.352, 0.3288, 0.7945], ["H", "2i", 0.3656, 0.6774, 0.7023], ["S", "2i", 0.2523, 0.7763, 0.075], ["S", "2i", 0.2706, 0.2265, 0.4165], ["O", "2i", 0.0727, 0.3669, 0.3645], ["O", "2i", 0.0997, 0.8799, 0.184], ["O", "2i", 0.143, 0.6561, 0.0424], ["O", "2i", 0.1967, 0.0991, 0.5475], ["O", "2i", 0.2352, 0.7256, 0.7711], ["O", "2i", 0.2864, 0.31, 0.7292], ["O", "2i", 0.3066, 0.9336, 0.9555], ["O", "2i", 0.4017, 0.0904, 0.3211], ["O", "2i", 0.4158, 0.3338, 0.4295], ["O", "2i", 0.4618, 0.6495, 0.1215]], "relaxed_in": "r²SCAN+U (U = 2.5 eV on Fe)", "starting_structure": "a calculated one from the Materials Project"}, "ground_state": {"method": "r²SCAN+U", "program": "dft", "energy_above_hull_meV_per_atom": 0, "magnetic_order": "antiferromagnetic"}, "notes_on_the_results": {"notes": ["The second strongest line, at 3605 cm⁻¹, is 100% as strong as the strongest, so a small error could make them change places.", "The Born charges, as means over directions and each element's atoms, are 1.22 for K, 2.32 for Fe, 0.61 for H, 3.45 for S and −1.41 for O. A line's dipole needn't follow from the mean Born charges, since their principal values run from 1.77 to 2.86 for Fe, from 0.28 to 1.25 for H and from −2.70 to −0.76 for O."]}, "run_times": {"this_property": ["r²SCAN+U finite-difference Γ-point phonons with their ground state (38 atoms, 24 k-points, spin-polarised): 3.7 h on 16 vCPUs (Intel Xeon).", "r²SCAN+U single point with Berry-phase polarisation, 115 runs (38 atoms, 48 k-points, spin-polarised): 27 s to 2.4 min each on 16 vCPUs, summing to 1.9 h.", "HSE06 single point (38 atoms, 8 k-points, spin-polarised): 7.0 min on 16 vCPUs (AMD EPYC).", "HSE06 DFPT permittivity and Born charges with their ground state (38 atoms, 8 k-points, further k-points of its own for the field's response, spin-polarised): 11 min on 32 vCPUs (Intel Xeon).", "Together these used 97 vCPU-hours."]}}